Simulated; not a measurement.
{"formula": "Sr2ZnAsN", "space_group": "P2_1/m", "property": "lattice thermal conductivity", "of": {"temperature_K": 600}, "method": {"name": "the phonons' Boltzmann equation with three-phonon, four-phonon and isotope scattering, and wave-like tunnelling between branches, on forces from r²SCAN", "program": "The DFT code, phono3py 4.13 and FourPhonon 1.3, with our own scripts for the force constants", "known_error": "In our test of r²SCAN near 300 K on 44 crystals that are bonded in three dimensions, it lay typically 13% above single crystals' measured values and 50% above polycrystals', and one in ten was off by a factor of 2."}, "notes": ["The crystal is taken as perfectly ordered, and any mixing of its elements on one kind of site, as in a solid solution, would usually lower the conductivity, and greatly if their masses differ widely.", "The conductivity is a mean over directions, for the perfect lattice as it is at 0 K, whether or not that survives to this temperature.", "The force constants were fitted to the forces in 142 randomly displaced supercells, with Born charges found by perturbation theory with r²SCAN.", "The strongest bonds set the cubic forces' share, which says little of a loosely held atom.", "The carriers' medians are weighted by the heat that each mode carries, and that of the free path needn't be the product of the other two. These medians follow whichever modes still carry the heat, so more scattering can raise them.", "Branches are counted from the lowest at each wavevector.", "The phonons' mesh has 945 wavevectors, and a listed mode's share of the heat is that of all its equivalent wavevectors together. The modes nearest Γ also stand for the longer waves that the mesh misses, so their shares, and those of the lowest frequencies, depend on the mesh.", "Tunnelling between branches is in the conductivity, and is left out of the shares of the heat and of the medians.", "An element's sites are numbered in the order in which the structure lists them.", "Wavevectors q are in the reciprocal axes of the conventional cell."], "structure": {"cell": {"a": 6.885, "b": 4.024, "c": 8.589, "beta": 108.11}, "sites": [["Sr", "2e", 0.1851, 0.25, 0.3767], ["Sr", "2e", 0.2015, 0.25, 0.9665], ["Zn", "2e", 0.5355, 0.25, 0.751], ["As", "2e", 0.6789, 0.25, 0.3008], ["N", "2e", 0.8265, 0.25, 0.8278]], "relaxed_in": "r²SCAN", "starting_structure": "a calculated one from the Alexandria database"}, "values": {"conductivity_W_per_m_K": 1.9, "conductivity_by_axis_W_per_m_K": {"a": 1.6, "b": 2.5, "c": 1.3}, "principal_conductivities_W_per_m_K": [1.3, 1.8, 2.5], "isotopically_pure_conductivity_W_per_m_K": 1.9, "conductivity_in_100_nm_grains_W_per_m_K": 1.5, "conductivity_by_axis_within_one_100_nm_grain_W_per_m_K": {"a": 1.3, "b": 2.2, "c": 1.0}, "frequency_below_which_heat_is_carried_in_100_nm_grains_cm-1": {"50%": 63, "90%": 137}, "percent_of_heat_by_the_lowest_three_branches_in_100_nm_grains": 62, "lattice_thermal_diffusivity_mm2_per_s": 1.0, "isochoric_heat_capacity_MJ_per_m3_K": 1.79, "heat_carriers": {"median_free_path_nm": 12, "median_speed_km_per_s": 2.3, "median_lifetime_ps": 4.9, "percent_of_heat_capacity_that_carries_half_the_heat": 1.5}, "frequency_below_which_heat_is_carried_cm-1": {"50%": 54, "90%": 125}, "percent_of_heat_by_frequency_cm-1": {"0 to 25": 16, "25 to 50": 29, "50 to 75": 23, "75 to 100": 16, "100 to 125": 6, "125 to 150": 3, "150 to 175": 1, "175 to 200": 0, "200 to 225": 0, "over 225": 5}, "percent_of_heat_by_branch": {"1": 21, "2": 24, "3": 23, "4": 6, "5": 5, "6": 3, "7 to 30": 17}, "modes_that_carry_the_most_heat": [{"branch": 3, "at": "q = (0, 1/15, 0)", "equivalent_wavevectors": 2, "frequency_cm-1": 29, "speed_km_per_s": 5.2, "lifetime_ps": 22, "percent_of_heat": 2.5}, {"branch": 1, "at": "q = (1/9, 0, 0)", "equivalent_wavevectors": 2, "frequency_cm-1": 15, "speed_km_per_s": 2.5, "lifetime_ps": 87, "percent_of_heat": 2.4}, {"branch": 2, "at": "q = (0, 1/15, 1/7)", "equivalent_wavevectors": 4, "frequency_cm-1": 23, "speed_km_per_s": 2.8, "lifetime_ps": 35, "percent_of_heat": 2.0}, {"branch": 3, "at": "q = (0, 0, 1/7)", "equivalent_wavevectors": 2, "frequency_cm-1": 25, "speed_km_per_s": 4.3, "lifetime_ps": 25, "percent_of_heat": 1.9}, {"branch": 3, "at": "q = (1/9, 1/15, 0)", "equivalent_wavevectors": 4, "frequency_cm-1": 38, "speed_km_per_s": 4.8, "lifetime_ps": 11, "percent_of_heat": 1.8}, {"branch": 3, "at": "q = (1/9, 0, −1/7)", "equivalent_wavevectors": 2, "frequency_cm-1": 29, "speed_km_per_s": 4.2, "lifetime_ps": 21, "percent_of_heat": 1.6}, {"branch": 2, "at": "q = (1/9, 1/15, −1/7)", "equivalent_wavevectors": 4, "frequency_cm-1": 24, "speed_km_per_s": 2.7, "lifetime_ps": 27, "percent_of_heat": 1.4}, {"branch": 1, "at": "q = (0, 0, 1/7)", "equivalent_wavevectors": 2, "frequency_cm-1": 14, "speed_km_per_s": 2.4, "lifetime_ps": 52, "percent_of_heat": 1.3}], "heat_capacity_weighted_anharmonic_linewidth_percent_of_frequency": 3.8, "cubic_forces_at_classical_thermal_displacements_percent_of_harmonic": 27, "four_phonon_percent_of_heat_carrying_phonons_scattering": 14, "tunnelling_percent_of_conductivity": 10}, "ground_state": {"method": "r²SCAN", "program": "dft", "energy_above_hull_meV_per_atom": 0, "magnetic_order": "none"}, "notes_on_the_results": {"notes": ["The direction of the lowest principal value lies 13° from c.", "The conductivity would be 18% higher without four-phonon scattering, and 2% lower in the relaxation-time approximation.", "Our own correction for the longest sound waves, which phono3py's mesh samples poorly, gives 10% of the conductivity.", "The grains' walls are taken to scatter every phonon. The conductivity in grains includes 0.18 W/(m K) of tunnelling, which was calculated again with the walls' scattering added to the modes' widths. The values by axis within one grain include tunnelling.", "Tunnelling isn't calculated again for the mean values without four-phonon scattering and with one isotope of each element, but is held at 0.18 W/(m K).", "By the fitted force constants, the lowest optical mode at Γ is 68 cm⁻¹, with 53% of its kinetic energy on Sr (42% on Sr1 and 11% on Sr2), 34% on Zn and 11% on As; and the lowest mode of the waves that double the cell, at q = (0, 0, 1/2), is 43 cm⁻¹, moving the atoms mostly along a, with 49% of its kinetic energy on Sr (35% on Sr2 and 14% on Sr1), 24% on Zn and 22% on As. A mode can be low because its atoms are heavy, so these shares needn't show which atom is held most loosely.", "A separate calculation of its harmonic spectrum, by frozen waves, found no imaginary mode at its own wavevectors.", "The remaining notes are on the crystal's structure and ground state.", "At its size, the gap in r²SCAN is typically 20 to 40% too narrow, by our tests, and can be under half the real one."]}, "run_times": {"this_property": ["Drawing of randomly displaced supercells: 2 s on 4 vCPUs (AMD EPYC).", "r²SCAN single point, 92 runs: from 6 s (40 atoms, 2×2×2 k-mesh) to 40 s (50 atoms, 24 k-points) on 16 vCPUs (AMD EPYC), summing to 18 min.", "r²SCAN single point, 54 runs: from 15 s (40 atoms, 4 k-points) to 40 s (50 atoms, 4 k-points) on 4 vCPUs (AMD EPYC), summing to 21 min.", "r²SCAN DFPT permittivity and Born charges with their ground state (10 atoms, 96 k-points, 624-point k-mesh for the density and further k-points of its own for the field's response): 2.4 min on 16 vCPUs (AMD EPYC).", "phono3py and FourPhonon, phonon Boltzmann transport with three-phonon scattering and randomly sampled four-phonon processes, after a fit of force constants to given forces (10 atoms, 945 three-phonon q-points): 5.7 min on 16 vCPUs (AMD EPYC).", "Together these used 8.3 vCPU-hours."]}}